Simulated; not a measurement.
{"material": "amorphous Si₅₃Al₂₄B₁₈Zr₅ oxynitride with 22% N", "nominal_atomic_percent": {"Al": 9.19, "B": 6.89, "N": 13.58, "O": 48.14, "Si": 20.29, "Zr": 1.91}, "how_its_cells_were_made": "The learned potential PET-MAD-S 1.6 cooled 6 melts of about 101 atoms (starting temperature 4000 to 4300 K) at 110 to 120 K/ps, with its pressure corrected to DFT's, to 45% of their starting temperature, and then to 300 K in a few ps. VASP, in r²SCAN+rVV10 without spin, then relaxed each glass's atoms and volume at 0 K. Springs kept the hot anions from pairing. So fast a quench leaves more disorder than a real glass has, and the composition may really crystallise or unmix.", "caution": "Some of these results are doubtful; see the notes after them.", "cell": "Number 5 of 6. One cell's values scatter about the glass's.", "atoms_in_the_cell": {"Al": 9, "B": 7, "N": 14, "O": 49, "Si": 21, "Zr": 2}, "structure": {"method": "A learned potential's quench, last relaxed in r²SCAN+rVV10 by our DFT code.", "cubic_cell_side_angstrom": 11.118, "positions_angstrom": {"Al": [[2.73, 9.63, 4.63], [2.51, 0.33, 10.8], [1.62, 4.37, 8.79], [2.22, 4.65, 0.73], [10.61, 0.03, 9.09], [8.12, 6.41, 6.24], [10.66, 9.2, 2.08], [0.16, 6.37, 1.43], [10.6, 3.87, 10.77]], "B": [[3.74, 9.18, 9.61], [7.13, 0.58, 6.02], [4.57, 4.04, 5.73], [7.01, 6.9, 8.65], [5.41, 2.39, 5.74], [8.96, 3.95, 5.99], [8.95, 7.25, 1.7]], "N": [[6.42, 3.46, 9.23], [0.82, 0.59, 10.16], [0.22, 10.84, 1.66], [2.77, 0.71, 1.52], [7.44, 8.31, 8.42], [10.46, 0.09, 5.21], [0.77, 1.94, 3.33], [9.95, 9.88, 7.94], [10.7, 2.44, 0.9], [8.76, 5.14, 5.16], [6.21, 1.31, 5.52], [9.94, 7.89, 0.82], [7.04, 5.91, 7.6], [5.47, 3.53, 6.76]], "O": [[5.25, 8.9, 9.78], [0.19, 5.99, 4.38], [3.35, 9.47, 8.3], [1.76, 8.21, 4.97], [1.15, 1.88, 6.11], [4.26, 5.06, 0.37], [3.7, 9.37, 3.23], [2.69, 6.21, 3.44], [10.22, 1.21, 7.7], [0.67, 7.75, 2.59], [1.29, 3.97, 10.47], [3.34, 7.67, 9.91], [3.2, 3.89, 8.36], [5.09, 4.99, 2.83], [9.65, 7.29, 8.96], [9.95, 3.83, 3.26], [7.16, 10.8, 9.6], [2.77, 3.36, 1.69], [5.7, 10.2, 7.53], [8.09, 10.97, 6.48], [4.34, 2.89, 4.98], [5.09, 7.3, 4.03], [3.3, 9.98, 10.62], [8.94, 3.74, 10.24], [1.71, 11.0, 4.05], [7.39, 1.79, 0.05], [9.16, 9.39, 2.96], [7.68, 7.69, 1.78], [0.68, 4.67, 1.87], [5.02, 7.9, 1.5], [7.6, 10.38, 1.05], [9.5, 0.27, 10.62], [5.11, 2.61, 1.54], [0.63, 8.13, 10.15], [4.25, 5.3, 5.37], [9.1, 7.79, 6.4], [9.53, 6.24, 2.51], [6.6, 6.55, 9.91], [6.79, 4.31, 0.72], [3.95, 0.94, 7.91], [3.6, 10.37, 5.88], [3.65, 1.85, 10.61], [1.84, 6.4, 0.46], [8.14, 3.58, 7.02], [6.4, 9.44, 3.18], [1.56, 6.09, 8.83], [10.09, 3.19, 5.84], [0.28, 3.55, 8.1], [10.51, 5.74, 10.92]], "Si": [[0.62, 1.02, 4.8], [5.03, 8.57, 2.99], [5.31, 4.22, 1.41], [1.46, 0.55, 2.52], [7.84, 0.27, 10.93], [6.79, 4.18, 7.73], [0.03, 3.15, 2.39], [6.42, 9.57, 8.82], [11.03, 2.5, 6.97], [3.61, 2.11, 1.18], [4.25, 5.93, 3.87], [4.1, 10.54, 7.35], [9.74, 10.99, 6.63], [1.37, 7.06, 3.95], [10.33, 7.3, 10.38], [9.09, 8.42, 7.89], [1.84, 7.07, 10.04], [10.91, 0.83, 0.4], [9.89, 5.3, 3.9], [7.72, 9.31, 2.27], [7.43, 3.35, 10.61]], "Zr": [[5.01, 7.02, 10.93], [4.48, 2.59, 8.81]]}}, "density": {"method": "The volume that VASP's r²SCAN+rVV10 gave after the learned potential's quench.", "known_error": "It was 4% from the measured density (root mean square) in 45 oxide glasses and dense films.", "g_per_cm3": 2.5}, "thermal_conductivity": {"method": "Calculated by the harmonic theory of Allen and Feldman, in r²SCAN+rVV10 without spin, by our plane-wave PAW DFT code. That relaxed the cell's atoms again at its volume, to 0.003 eV/Å, and found its force constants by perturbation theory, at 500 eV and Γ. They were interpolated to 4×4×4 wavevectors, with the long-ranged forces of the Born charges. A mode's diffusivity sums its couplings to the others by the heat flux, and we gave that sum's delta function a Gaussian's standard deviation of 1.6 meV, which is four spacings of the lower half of the modes. The modes have Bose–Einstein statistics, and the structure is frozen at every temperature. Anharmonicity, the long free paths of sound waves, any electrons' heat and a film's interfaces are left out.", "known_error": "It usually reads low, and it failed its check on films. For about 55 bulk oxide glasses at room temperature, it gave a median 0.8 of the measured value, and 0.65 to 1.1 for eight in ten. About a quarter of those were measured as diffusivities, which we multiplied by our own heat capacities. For 19 oxide and nitride films the median was 0.8 too, but that range was 0.5 to 1.6, and it predicted the changes between one laboratory's films no better than assuming none. In–Zn and In–Ga–Zn oxides read 0.45 to 0.75, and no oxide of Hf or Zr could be checked. Other temperatures are nearly unchecked, and the cold values can be much lower still, as Si₃N₄'s was at 100 K.", "at_300_k_w_per_m_k": 0.837, "along_x_y_and_z_at_300_k_w_per_m_k": [0.779, 0.96, 0.771], "by_temperature_w_per_m_k": {"100 K": 0.389, "150 K": 0.557, "200 K": 0.679, "250 K": 0.769, "300 K": 0.837, "400 K": 0.929, "500 K": 0.987, "600 K": 1.02}}, "dielectric_response": {"method": "Perturbation theory in r²SCAN+rVV10 by our DFT code, on a shifted 2×2×2 mesh, with the ions' part from the harmonic modes at Γ. One soft mode can dominate that part in a cell.", "known_error": "These weren't themselves checked against measurements. In 356 oxide cells both constants were a median 2% above those of a method in VASP, whose static constant erred by about 25% against measured oxides. That one was 1.6 to 1.8 times too high for five of nine films with much La or Zr, and only 0.4 to 0.6 of the four highest measured constants, those of Nb₂O₅, SrTa₂O₆, LaLuO₃ and a bismuth borate.", "electronic_dielectric_constant": 2.62, "static_dielectric_constant": 5.35, "mean_born_charges_e": {"Al": 2.67, "B": 2.11, "N": -2.03, "O": -1.75, "Si": 3.19, "Zr": 4.13}}, "notes_on_the_results": {"caution": ["In this cell, as last relaxed in r²SCAN+rVV10 by our DFT code, boron has only two neighbours within 2 Å at 1 of 7 sites. The learned potential's fast quench often leaves such atoms, which a real glass needn't have. In r²SCAN+rVV10, cells with them typically have a harmonic mode at 1,800 to 2,100 cm⁻¹, which cells without them lack."]}, "run_times": ["r²SCAN+rVV10 relaxation, perturbation theory with a field and Allen–Feldman sums in our DFT code (102 atoms): 448 s on 16 vCPUs (AMD EPYC)."]}